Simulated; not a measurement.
{"formula": "MnCoNiSn", "space_group": "F-43m", "property": "Mössbauer parameters", "of": {"nucleus": "119Sn"}, "method": {"name": "r²SCAN", "program": "dft", "known_error": "In our tests its isomer shifts missed 27 measured ones by 0.12 mm/s on average, and its splittings were typically a quarter off, and too large for tin(II)."}, "notes": ["The parameters are for atoms at rest. Velocities are for the γ ray of 23.87 keV.", "The hyperfine field rests on the calculated magnetic order, leaves out its orbital and dipolar parts, and isn't given as a value. At Sb in Pd₂MnSb it was 15% too large (Phys. Rev. C 13, OSTI 7362589).", "The isomer shift is against CaSnO₃ or SnO₂, from the density at the nucleus by a straight line that is fitted to the measured shifts of 27 sites. How well it ranks similar crystals hasn't been tested.", "The values leave out spin–orbit coupling.", "The remaining notes are on the crystal's structure and ground state.", "r²SCAN can give a metal moments that are too large, or that the real one lacks, and can choose the wrong order."], "values": {"sites": {"Sn": {"isomer_shift_mm_per_s": 1.25, "quadrupole_splitting_mm_per_s": 0, "contact_hyperfine_field_T": null}}}, "structure": {"cell": {"a": 6.037}, "sites": [["Mn", "4a", 0, 0, 0], ["Co", "4c", 0.25, 0.25, 0.25], ["Ni", "4d", 0.75, 0.75, 0.75], ["Sn", "4b", 0.5, 0.5, 0.5]], "relaxed_in": "r²SCAN", "starting_structure": "a calculated one from the Alexandria database"}, "ground_state": {"method": "r²SCAN", "program": "dft", "energy_above_hull_meV_per_atom": 0, "magnetic_order": "ferromagnetic"}, "notes_on_the_results": {"notes": ["At Sn the calculation gives a contact hyperfine field of +41.6 T, counted as positive along the crystal's net spin moment.", "By Löwdin's projections, Sn's valence shell holds 1.43 s and 3.47 p electrons. These counts move charge from anions to cations, so they compare only between sites with like neighbours, and to about 0.03 electron. In a few test crystals an s electron was worth about +3.6 mm/s of shift, and a p electron −0.4.", "The remaining notes are on the crystal's structure and ground state.", "The crystal's relaxation began in space group I-4m2 with 4 atoms in the primitive cell, and ended within 0.03 Å of the higher symmetry of space group F-43m."]}, "run_times": {"this_property": ["r²SCAN single point with electric field gradients, 2 runs (4 atoms, spin-polarised): 58 s (19×19×19 k-mesh) and 2.4 min (26×26×26 k-mesh) on 16 vCPUs (AMD EPYC).", "r²SCAN single point (4 atoms, 16×16×16 k-mesh, spin-polarised): 3.6 min on 4 vCPUs (Intel Xeon).", "Together these used 68 vCPU-minutes."]}}